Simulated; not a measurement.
{"formula": "RbK3Zn2Pb2", "space_group": "Pm", "property": "relaxed structure and formation energy", "method": {"name": "r²SCAN", "program": "our DFT code", "known_error": "On alloys and other crystals with few anions or none in our tests, it missed measured formation enthalpies by 0.05 eV per atom and volumes by 1.5% on average. Its competing phases and elements may have used any of our builds. Put on one zero, their energies agreed within 0.13 meV per atom in nine of ten, but about one magnetic run in fifty ended in another state."}, "notes": ["A learned potential took the relaxation's first steps, and DFT finished it. No distortion of lower symmetry was looked for, except any that an order of spins or orbitals brings, so the crystal may be unstable against one.", "The values with spin–orbit coupling rest on a further run, with no atom moved. All the others leave it out. In our tests on six compounds, our DFT code and VASP differed by 0.01 eV per atom on average in the coupling's effect on the formation energy.", "The hull is built from a list of measured and predicted phases of these elements, in the same method. Most of those were relaxed by a learned potential and then loosely by DFT, which in a few left the potential's cell as it was.", "Without spin–orbit coupling, which lowers free atoms of Tl, Pb, Bi and Po, the cohesive energy is too high.", "A label such as K1 counts that element's sites, in the structure's order.", "The formation energy is relative to bcc Rb, bcc K, hcp Zn and fcc Pb.", "Our list of phases has no other structure of this formula, so none was compared.", "Without spin–orbit coupling, the gap in r²SCAN of a compound of Pb, Bi or Po can be far wider than the real one, as it is in PbTe and Bi₂Te₃."], "caution": "Some of these results are doubtful; see the notes after them.", "values": {"formation_energy_eV_per_atom": -0.211, "energy_above_hull_meV_per_atom": 7, "cohesive_energy_eV_per_atom": 1.7, "band_gap_eV": 0.42, "gap_is_direct": false, "least_direct_gap_eV": 0.7, "density_g_per_cm3": 4.14, "volume_Å3_per_atom": 37.47, "magnetic_order": "none", "formation_energy_with_spin_orbit_eV_per_atom": -0.224, "band_gap_with_spin_orbit_eV": 0.47, "least_direct_gap_with_spin_orbit_eV": 0.75, "dimensions_of_bonding": 3, "is_polar": true, "nearest_neighbours_Å": {"Zn–Pb": 2.66, "K–Pb": 3.72, "K–K": 3.77, "Rb–K": 3.78}, "neighbours": {"Rb": "7 K at 3.78 to 4.61 Å, 4 Zn (2 at 3.83 and 2 at 4.07 Å) and 4 Pb (1 at 3.83, 1 at 3.84 and 2 at 3.91 Å)", "K1": "4 Pb (1 at 3.72, 1 at 3.75 and 2 at 3.79 Å), 3 Rb (1 at 3.78, 1 at 4.42 and 1 at 4.61 Å), 2 Zn at 3.82 Å and 4 K (2 at 4.07 and 2 at 4.11 Å) [2 more Zn at 4.35 Å]", "K2": "5 K at 3.77 to 4.64 Å, 4 Zn (2 at 3.78 and 2 at 4.13 Å), 4 Pb (1 at 3.81, 1 at 3.86 and 2 at 3.92 Å) and 2 Rb at 4.03 Å", "K3": "4 Pb (1 at 3.74, 2 at 3.77 and 1 at 3.78 Å), 5 K at 3.77 to 4.64 Å, 2 Zn at 3.81 Å and 2 Rb at 4.13 Å [2 more Zn at 4.32 Å]", "Zn": "2 Pb at 2.66 Å (178° apart), 2 Zn at 3.25 Å, 4 K at 3.78 to 4.13 Å and 2 Rb at 3.83 and 4.07 Å", "Pb1 and Pb2": "2 Zn at 2.66 Å (75 to 76° apart), 6 K at 3.72 to 3.92 Å and 2 Rb at 3.83 to 3.91 Å"}, "lowest_mixture_of_other_formulas": [{"formula": "K6ZnPb2", "space_group": "C2/m", "share_of_atoms": 0.529, "formation_energy_eV_per_atom": -0.19, "structure_is_by_analogy": true}, {"formula": "RbPb", "space_group": "I4_1/acd", "share_of_atoms": 0.25, "formation_energy_eV_per_atom": -0.366, "structure_is_from": "the Materials Project"}, {"formula": "KZn13", "space_group": "Fm-3c", "share_of_atoms": 0.206, "formation_energy_eV_per_atom": -0.105, "structure_is_from": "the Materials Project"}, {"formula": "KPb", "space_group": "I4_1/acd", "share_of_atoms": 0.015, "formation_energy_eV_per_atom": -0.368, "structure_is_from": "the Materials Project"}], "energy_above_that_mixture_meV_per_atom": 7}, "structure": {"cell": {"a": 6.801, "b": 6.506, "c": 7.073, "beta": 106.68}, "sites": [["Rb", "1a", 0, 0, 0], ["K", "1a", 0.343, 0, 0.6644], ["K", "1b", 0.0543, 0.5, 0.3488], ["K", "1b", 0.7081, 0.5, 0.6805], ["Zn", "2c", 0.531, 0.2501, 0.1727], ["Pb", "1a", 0.7719, 0, 0.4364], ["Pb", "1b", 0.2815, 0.5, 0.9158]], "relaxed_in": "r²SCAN", "before_relaxation": {"source": "a calculated one from the Open Quantum Materials Database", "space_group": "Pm", "cell": {"a": 6.905, "b": 6.559, "c": 7.026, "beta": 106.51}, "sites": [["Rb", "1a", 0, 0, 0], ["K", "1a", 0.3428, 0, 0.659], ["K", "1b", 0.0387, 0.5, 0.3503], ["K", "1b", 0.6934, 0.5, 0.6861], ["Zn", "2c", 0.5232, 0.2502, 0.1725], ["Pb", "1a", 0.7724, 0, 0.438], ["Pb", "1b", 0.2654, 0.5, 0.9144]]}}, "notes_on_the_results": {"notes": ["With a gap as narrow as this crystal's, r²SCAN can put the wrong valley lowest, as it does in Ge.", "No moments survive from a start with parallel spins.", "The band gap is indirect, from the zone-boundary point k = (0.5, 0, −0.5) to a point near k = (0.03, 0, 0.04). The least direct gap lies at Γ. Here k is in the reciprocal axes of the conventional cell.", "Spin–orbit coupling changes the gap by at most a third, and on average narrows the direct gaps by under a third of the least one, so the bands are taken not to be inverted by it."]}, "run_times": {"relaxation_and_ground_state": ["The learned potential PET-MAD, first guess at the structure, which DFT may not use (8 atoms): 11 s on 4 vCPUs (AMD EPYC).", "Our DFT code, r²SCAN single point, 3 runs (8 atoms): from 15 s (36 k-points) to 40 s (192 k-points) on 4 vCPUs (Intel Xeon), summing to 88 s.", "Our DFT code, r²SCAN relaxation, 2 runs (8 atoms): 8 s (72 k-points, 6 steps) and 22 s (150 k-points, 4 steps) on 16 vCPUs.", "Our DFT code, r²SCAN single point with band energies (8 atoms, 80 k-points, bands at 162 k-points): 8 s on 16 vCPUs (AMD EPYC).", "Our DFT code, r²SCAN single point with band energies, 2 runs (8 atoms, 80 k-points): 30 s (bands at 11 k-points) and 31 s (bands at 22 k-points) on 4 vCPUs (Intel Xeon).", "Our DFT code, r²SCAN+SOC single point with band energies, 2 runs (8 atoms, 36 k-points): 17 s (bands at 15 k-points) and 19 s (with a search for the band edges over many further k-points) on 16 vCPUs (Intel Xeon).", "Together these used 30 vCPU-minutes."]}}